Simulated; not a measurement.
{"conductor": "Al3Sc (L12)", "space_group": "Pm-3m (221)", "shape": "a free-standing (110) film with both faces ending in Al", "atoms_in_the_bare_cut's_repeat": "Al8Sc2", "cover_on_the_upper_face": "Cl", "nominal_thickness_nm_at_r²SCAN's_lattice": 0.72, "series": ["The (110) films of Al3Sc (L12) with both faces ending in Al, with Cl on the upper face", "Covers on the 0.72 nm (110) film of Al3Sc (L12) with both faces ending in Al"], "about": "The ballistic conductance counts the channels that are open along the current, with the atoms at rest. It's the most that this perfect periodic structure could pass, with ideal contacts, and isn't a resistivity: a real line conducts far less once it's longer than a mean free path, and roughness can scatter its surface's states most.", "method": "Plane-wave PAW DFT in VASP, in r²SCAN, PBEsol and RPBE, at 450 eV, with the datasets Al, Cl and Sc_sv, about 13 Å of vacuum and no dipole correction. The structure is r²SCAN's, and in PBEsol and RPBE it's scaled evenly to that method's own bulk volume, without being relaxed again. The self-consistent run, which gives the work function, has a Gaussian smearing of 0.06 eV, and k-points that span 60 Å or more. In its fixed potential we took the bands and their slopes at 648 k-points in r²SCAN, on a mesh that is 3 times as fine near the Fermi level. Our own script then continued each level linearly across its cell of that mesh, found the chemical potential at 300 K, and averaged the number of open channels over the electrons' energies. The bulk's values are calculated likewise, along the same direction. The nominal thickness is that of a layer that holds the conductor's atoms at the bulk's mean volume for an atom. The adsorption energy is over the bare film and half of a molecule of Cl2, at 0 K and with no zero-point energy, so a negative one binds. 1 fΩ m² is 10⁻¹⁵ Ω m², and one quantum is 77.5 µS.", "structure_found_by": "It's a flat cut through the crystal. It keeps r²SCAN's bulk lattice along its plane, in the shortest repeat. PBEsol relaxed all its atoms, both as cut and from a shaken start with no symmetry. The shaken one ended no lower, to within 5 meV, so r²SCAN then relaxed the other. Longer repeats and other packings weren't searched, so it needn't be the lowest form, and a real film might reconstruct or break up. One Cl atom in each repeat was then set on the upper face at 6 places in turn, and the whole film was shaken and relaxed in PBEsol. Those ended up to 0.60 eV apart, and r²SCAN relaxed the lowest, in any symmetry that it nearly had and that cost it no energy. Other coverages, other orders and starts beneath the face weren't tried. The cover has one atom in each repeat of the bare film, or 4.2 per nm². It's perfectly ordered, so it changes the bands but scatters nothing. Its atoms lie 4.1 Å apart, in rows that are 5.8 Å apart and run at 0° to [001] and 90° to [1-10]. r²SCAN's relaxation has 0.1 eV of smearing, and k-points that span 40 Å or more. With those it also tried a start with parallel moments and one with mixed signs. No moment of 0.1 μB stayed that lowers the cell by 3 meV, so the final runs start with no spin.", "tests": "Our sums gave free electrons' exact conductance within 1% in one, two and three dimensions, but they can miscount at a node or a small gap, usually upwards, unless the mesh there is very fine. Several metals' bulk conductances are within about 1% of those that a second code, our DFT code, gave by another method, and CoSi's and CuAl2's within 3%. A finer mesh moved most tested bulks' by at most about 1%. In seven films, of Cu, Ru, Mo, NiAl, MoP, CoSi and NbAs, a cutoff of 600 eV, 5 Å more vacuum, denser k-points or a finer mesh for the bands moved r²SCAN's conductance by at most 1.1%, its excess energy by 0.4% and its work function by 0.03 eV (0.7%). ", "lab_check": "The conductance hasn't been checked against measurements. The work functions missed our check, on 24 clean faces of ten elements, in films of 1.5 nm or more, against Derry, Kern and Worth's recommended values (as arXiv:1902.07811 quotes them). On average r²SCAN's were 0.28 eV (5.9%) off, PBEsol's 0.20 eV (4.2%) and RPBE's 0.41 eV (8.7%), mostly too low, where our mark was 5%. Their changes between faces were 38 to 43% off, against a mark of 35%, though about 89% had the right sign.", "results": {"r²SCAN": {"ballistic_conductance_along": {"[001]": {"in_quanta_of_2e2_over_h_per_nm_of_width": 6.02, "per_area_of_the_cross_section_per_fOhm_m2": 0.646, "the_bulk's_per_fOhm_m2": 0.581, "over_the_bulk's": 1.11, "over_the_bare_film's": 0.835, "quanta_with_the_chemical_potential_shifted_by_eV": {"-0.2": 5.84, "-0.1": 6.41, "+0.1": 5.88, "+0.2": 5.46}, "conductivity_over_the_bulk's_if_all_states_had_one_lifetime": 0.817}, "[1-10]": {"in_quanta_of_2e2_over_h_per_nm_of_width": 4.66, "per_area_of_the_cross_section_per_fOhm_m2": 0.5, "the_bulk's_per_fOhm_m2": 0.571, "over_the_bulk's": 0.874, "over_the_bare_film's": 0.752, "quanta_with_the_chemical_potential_shifted_by_eV": {"-0.2": 5.48, "-0.1": 5.39, "+0.1": 4.24, "+0.2": 3.97}, "conductivity_over_the_bulk's_if_all_states_had_one_lifetime": 0.597}}, "density_of_states_at_the_chemical_potential_per_eV_and_atom_of_the_conductor": 0.377, "the_bulk's_density_of_states": 0.291, "mean_of_the_two_faces'_work_functions_eV": 4.22, "adsorption_energy_eV_per_atom": -2.83}, "PBEsol": {"lengths_scaled_by": 0.9967, "ballistic_conductance_along": {"[001]": {"in_quanta_of_2e2_over_h_per_nm_of_width": 6.1, "per_area_of_the_cross_section_per_fOhm_m2": 0.656, "the_bulk's_per_fOhm_m2": 0.584, "over_the_bulk's": 1.12, "over_the_bare_film's": 0.815, "quanta_with_the_chemical_potential_shifted_by_eV": {"-0.2": 5.81, "-0.1": 6.39, "+0.1": 5.96, "+0.2": 5.44}, "conductivity_over_the_bulk's_if_all_states_had_one_lifetime": 0.81}, "[1-10]": {"in_quanta_of_2e2_over_h_per_nm_of_width": 4.69, "per_area_of_the_cross_section_per_fOhm_m2": 0.505, "the_bulk's_per_fOhm_m2": 0.576, "over_the_bulk's": 0.876, "over_the_bare_film's": 0.752, "quanta_with_the_chemical_potential_shifted_by_eV": {"-0.2": 5.56, "-0.1": 5.49, "+0.1": 4.3, "+0.2": 3.93}, "conductivity_over_the_bulk's_if_all_states_had_one_lifetime": 0.585}}, "density_of_states_at_the_chemical_potential_per_eV_and_atom_of_the_conductor": 0.408, "the_bulk's_density_of_states": 0.31, "mean_of_the_two_faces'_work_functions_eV": 4.21, "adsorption_energy_eV_per_atom": -2.7}, "RPBE": {"lengths_scaled_by": 1.0122, "ballistic_conductance_along": {"[001]": {"in_quanta_of_2e2_over_h_per_nm_of_width": 5.98, "per_area_of_the_cross_section_per_fOhm_m2": 0.634, "the_bulk's_per_fOhm_m2": 0.574, "over_the_bulk's": 1.1, "over_the_bare_film's": 0.835, "quanta_with_the_chemical_potential_shifted_by_eV": {"-0.2": 5.59, "-0.1": 6.25, "+0.1": 5.78, "+0.2": 5.62}, "conductivity_over_the_bulk's_if_all_states_had_one_lifetime": 0.812}, "[1-10]": {"in_quanta_of_2e2_over_h_per_nm_of_width": 4.66, "per_area_of_the_cross_section_per_fOhm_m2": 0.494, "the_bulk's_per_fOhm_m2": 0.562, "over_the_bulk's": 0.88, "over_the_bare_film's": 0.74, "quanta_with_the_chemical_potential_shifted_by_eV": {"-0.2": 5.41, "-0.1": 5.47, "+0.1": 4.19, "+0.2": 4.15}, "conductivity_over_the_bulk's_if_all_states_had_one_lifetime": 0.601}}, "density_of_states_at_the_chemical_potential_per_eV_and_atom_of_the_conductor": 0.424, "the_bulk's_density_of_states": 0.328, "mean_of_the_two_faces'_work_functions_eV": 4.13, "adsorption_energy_eV_per_atom": -2.45}}, "agreement_on_the_conductance_per_area": {"[001]": {"range_across_methods_as_percent_of_their_mean": 4, "it_is": "above the bulk's in every method"}, "[1-10]": {"range_across_methods_as_percent_of_their_mean": 2, "it_is": "below the bulk's in every method"}}, "inside_the_film": {"about": "In r²SCAN. The shares of the conductance along [001] weigh each state by its projections on the atoms' spheres, which favour d orbitals.", "layers": 5, "spacings_of_the_top_layers_in_the_bulk_and_here_A": [[1.445, 1.385], [1.445, 1.5], [1.445, 1.504]], "the_cover": {"atoms_per_nm2": 4.2, "height_over_the_conductor's_highest_atom_A": 1.88, "bonds_within_1.25_times_its_shortest_A": {"Al": [2.36, 2.36]}, "percent_of_the_conductance": 2.1}, "percent_of_the_conductance_by_layer_from_the_top": [["Al2", 9.0], ["AlSc", 36.8], ["Al2", 7.8], ["AlSc", 31.8], ["Al2", 12.6]]}, "structure_in_r²SCAN": {"repeat_A": [[4.0866, 0.0, 0.0], [0.0, 5.7793, 0.0]], "currents'_directions": {"[001]": [1.0, 0.0, 0.0], "[1-10]": [0.0, 1.0, 0.0]}, "atoms_A": [["Al", 1.924, 1.226, 7.532], ["Al", 1.924, -1.574, 7.532], ["Al", 3.968, -0.174, 8.689], ["Sc", 3.968, 2.716, 8.983], ["Al", 1.924, -1.616, 10.34], ["Al", 1.924, 1.268, 10.34], ["Al", 3.968, 2.716, 11.94], ["Sc", 3.968, -0.174, 11.74], ["Al", 1.924, 1.278, 13.225], ["Al", 1.924, -1.626, 13.225], ["Cl", 1.924, 2.716, 15.102]]}, "run_times": ["r²SCAN relaxation of a bulk crystal, in VASP, 3 runs (1 to 4 atoms): 12 to 28 s each on 16 vCPUs (AMD EPYC).", "r²SCAN bands of a bulk crystal, in VASP (4 atoms): 249 s on 32 vCPUs (Intel Xeon).", "PBEsol relaxation of a bulk crystal, in VASP, 4 runs (1 to 4 atoms): 6 to 19 s each on 16 vCPUs (AMD EPYC).", "PBEsol bands of a bulk crystal, in VASP (4 atoms): 132 s on 32 vCPUs (AMD EPYC).", "RPBE relaxation of a bulk crystal, in VASP, 4 runs (1 to 4 atoms): 6 to 17 s each on 16 vCPUs (AMD EPYC).", "RPBE bands of a bulk crystal, in VASP (4 atoms): 50 s on 32 vCPUs (AMD EPYC).", "PBEsol relaxation of a film, in VASP, 9 runs (10 to 11 atoms): 56 to 1,214 s each on 16 vCPUs (AMD EPYC, Intel Xeon).", "r²SCAN relaxation of a film, in VASP, 2 runs (10 to 11 atoms): 241 to 335 s each on 16 vCPUs (AMD EPYC, Intel Xeon).", "r²SCAN single point of a film, in VASP, 5 runs (10 to 11 atoms): 220 to 1,196 s each on 16 vCPUs (AMD EPYC, Intel Xeon).", "r²SCAN bands of a film, in VASP, 2 runs (10 to 11 atoms): 3,295 to 4,202 s each on 16 vCPUs (AMD EPYC, Intel Xeon).", "r²SCAN single point of a bulk crystal, in VASP, 2 runs (1 to 4 atoms): 20 to 176 s each on 16 vCPUs (AMD EPYC, Intel Xeon).", "PBEsol bands of a film, in VASP, 2 runs (10 to 11 atoms): 1,268 to 1,342 s each on 16 vCPUs (AMD EPYC, Intel Xeon).", "PBEsol single point of a bulk crystal, in VASP, 2 runs (1 to 4 atoms): 5 to 38 s each on 16 vCPUs (AMD EPYC, Intel Xeon).", "RPBE bands of a film, in VASP, 2 runs (10 to 11 atoms): 1,921 to 2,100 s each on 16 vCPUs (AMD EPYC).", "RPBE single point of a bulk crystal, in VASP, 2 runs (1 to 4 atoms): 37 to 131 s each on 16 vCPUs (AMD EPYC).", "PBEsol relaxation of a film, in VASP, which ended unfinished, 2 runs (11 atoms): 972 to 978 s each on 16 vCPUs (AMD EPYC, Intel Xeon).", "r²SCAN relaxation of a molecule, in VASP, 2 runs (2 atoms): 20 to 36 s each on 16 vCPUs (Intel Xeon).", "r²SCAN single point of a molecule, in VASP (2 atoms): 18 s on 16 vCPUs (AMD EPYC).", "PBEsol single point of a film, in VASP (10 atoms): 132 s on 16 vCPUs (AMD EPYC).", "PBEsol relaxation of a molecule, in VASP, 2 runs (2 atoms): 10 to 11 s each on 16 vCPUs (Intel Xeon).", "PBEsol single point of a molecule, in VASP (2 atoms): 6 s on 16 vCPUs (Intel Xeon).", "RPBE single point of a film, in VASP (10 atoms): 120 s on 16 vCPUs (AMD EPYC).", "RPBE relaxation of a molecule, in VASP, 2 runs (2 atoms): 8 to 14 s each on 16 vCPUs (AMD EPYC).", "RPBE single point of a molecule, in VASP (2 atoms): 9 s on 16 vCPUs (AMD EPYC)."]}